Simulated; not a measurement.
{"formula": "Be4B", "space_group": "P4/nmm", "property": "the elastic constants, and the bulk, shear and Young's moduli", "method": {"name": "small strains, starting from the crystal as relaxed in vdW-DF2", "program": "VASP 6.6.1", "run_in": "vdW-DF2", "as_run": ["VASP strained the relaxed crystal, in vdW-DF2."], "in_general": "The cell is strained slightly along each independent direction, its atoms are relaxed, and the elastic constants are read from the stresses, in the ground state's own method and magnetic order. The moduli are Hill's means for a dense polycrystal at 0 K. They say how a perfect crystal gives at first, and nothing of when it yields or breaks. Our DFT code, VASP or ABINIT gives the forces and stresses, and our own scripts fit the constants to them. Outside our DFT code they also relax the atoms, and they correct VASP's stress for its cutoff."}, "notes": ["VASP strained the relaxed crystal, in vdW-DF2."], "values": {"bulk_modulus_in_GPa": 139, "shear_modulus_in_GPa": 150, "Young's_modulus_in_GPa": 330}, "structure": {"origin_choice": 2, "cell": {"a": 3.346, "c": 6.971}, "sites": [["Be", "2a", 0.75, 0.25, 0], ["Be", "2c", 0.25, 0.25, 0.4809], ["Be", "4f", 0.75, 0.25, 0.3065], ["B", "2c", 0.25, 0.25, 0.1691]], "relaxed_in": "vdW-DF2", "starting_structure": "a measured one from the Crystallography Open Database"}, "notes_on_the_results": {"notes": ["Elastic constants in GPa (atoms relaxed under strains of about 2%, x along a and y in the plane of a and b): C₁₁ = 370, C₁₂ = −13.7, C₁₃ = 57.2, C₃₃ = 314, C₄₄ = 172, C₆₆ = 105.", "A polycrystal, by Hill's mean: bulk modulus 139 GPa, shear modulus 150 GPa, Young's modulus 330 GPa, Poisson's ratio 0.10."]}, "run_times": {"this_calculation": ["The learned potential PET-OMat, finite-difference Hessian to precondition DFT's relaxation, 4 runs (10 atoms): 12 to 13 s each on 4 vCPUs (AMD EPYC), summing to 51 s.", "VASP, vdW-DF2 relaxation in a fixed cell for the elastic constants, 4 runs (10 atoms, 2,601 k-points, 3 steps): 3.1 to 8.4 min each on 16 vCPUs, summing to 23 min.", "Together these used 6.2 vCPU-hours."]}}